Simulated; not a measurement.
{"formula": "LaCu3P2", "space_group": "C2/m", "property": "relaxed structure and formation energy", "method": {"name": "r²SCAN", "program": "dft", "known_error": "On compounds other than oxides and halides in our tests, it missed measured formation enthalpies by 0.06 eV per atom and volumes by 1.6% on average. Its competing phases and elements may have used any of our builds. Put on one zero, their energies agreed within 0.13 meV per atom in nine of ten, but about one magnetic run in fifty ended in another state."}, "notes": ["A learned potential took the relaxation's first steps, and DFT finished it. No distortion of lower symmetry was looked for, except any that an order of spins or orbitals brings, so the crystal may be unstable against one.", "The hull is built from a list of measured and predicted phases of these elements, in the same method. Most of those were relaxed by a learned potential and then loosely by DFT, which in a few left the potential's cell as it was.", "In our tests the cohesive energies of 22 transition metals missed by 0.4 eV per atom on average, and a compound carries its elements' errors in proportion.", "A label such as Cu1 counts that element's sites, in the structure's order.", "The formation energy is relative to double hcp La, fcc Cu and black P (measured enthalpies usually start from red P or else from white P, which lies higher).", "Our list of phases has no other structure of this formula, so none was compared."], "caution": "Some of these results are doubtful; see the notes after them.", "structure": {"cell": {"a": 14.881, "b": 3.948, "c": 7.482, "beta": 116.28}, "sites": [["La", "4i", 0.1359, 0, 0.0417], ["Cu", "4i", 0.0627, 0, 0.4036], ["Cu", "4i", 0.3105, 0, 0.5637], ["Cu", "4i", 0.3986, 0, 0.3503], ["P", "4i", 0.2043, 0, 0.7103], ["P", "4i", 0.4836, 0, 0.7718]], "relaxed_in": "r²SCAN", "before_relaxation": {"source": "a calculated one from the Alexandria database", "space_group": "C2/m", "cell": {"a": 14.899, "b": 3.96, "c": 7.495, "beta": 116.39}, "sites": [["La", "4i", 0.138, 0, 0.0461], ["Cu", "4i", 0.0581, 0, 0.3994], ["Cu", "4i", 0.3116, 0, 0.5649], ["Cu", "4i", 0.3992, 0, 0.3447], ["P", "4i", 0.2026, 0, 0.7085], ["P", "4i", 0.4844, 0, 0.7829]]}}, "values": {"formation_energy_eV_per_atom": -0.699, "energy_above_hull_meV_per_atom": 4, "cohesive_energy_eV_per_atom": 4.43, "band_gap_eV": 0.0, "states_at_fermi_level_per_eV_per_atom": 0.13, "unenhanced_sommerfeld_coefficient_mJ_per_K2_per_mol_of_atoms": 0.31, "density_g_per_cm3": 6.6, "volume_Å3_per_atom": 16.42, "magnetic_order": "none", "dimensions_of_bonding": 3, "is_polar": false, "nearest_neighbours_Å": {"Cu–P": 2.29, "La–P": 3.01}, "neighbours": {"La": "7 P (4 at 3.01, 1 at 3.07 and 2 at 3.35 Å), 8 Cu at 3.33 to 3.61 Å and 3 La (1 at 3.81 and 2 at 3.95 Å)", "Cu1": "3 P (2 at 2.30 and 1 at 2.33 Å), 7 Cu at 2.59 to 3.03 Å and 2 La at 3.33 and 3.34 Å", "Cu2": "4 P (1 at 2.29, 1 at 2.35 and 2 at 2.78 Å), 5 Cu (1 at 2.48, 2 at 2.55 and 2 at 2.67 Å) and 2 La at 3.34 Å [CuP₄ tetrahedron, uneven bonds, angles 90 to 120°; 1 more Cu at 3.33 Å]", "Cu3": "3 P (1 at 2.31 and 2 at 2.42 Å), 6 Cu at 2.48 to 3.03 Å and 2 La at 3.38 Å [1 more P at 2.83 Å]", "P1": "6 Cu (4 at 2.29 to 2.42 and 2 at 2.78 Å) and 3 La (2 at 3.01 and 1 at 3.07 Å)", "P2": "4 Cu (2 at 2.30, 1 at 2.31 and 1 at 2.35 Å) and 4 La (2 at 3.01 and 2 at 3.35 Å) [PCu₄La₄ square antiprism]"}, "lowest_mixture_of_other_formulas": [{"formula": "La5Cu19P12", "space_group": "Cm", "share_of_atoms": 0.667, "formation_energy_eV_per_atom": -0.617, "structure_is_by_analogy": true}, {"formula": "LaCu4P2", "space_group": "Pnnm", "share_of_atoms": 0.259, "formation_energy_eV_per_atom": -0.604, "structure_is_from": "the Materials Project"}, {"formula": "LaP", "space_group": "Fm-3m", "share_of_atoms": 0.074, "formation_energy_eV_per_atom": -1.823, "structure_is_from": "the Materials Project"}], "energy_above_that_mixture_meV_per_atom": 4}, "notes_on_the_results": {"notes": ["The states at the Fermi level are averaged over about 0.1 eV. Its bands overlap so little that this average may be what gives it most of them, so they and the Sommerfeld coefficient are only rough.", "Through its 7 P, La shares faces with 3 La, edges with 4 La and 8 Cu, and corners with 18 Cu. Through its 3 P, Cu1 shares edges with 2 La and 2 Cu, and corners with 7 La and 7 Cu (Cu–P–Cu 66 to 118°). Through its 4 P, Cu2 shares edges with 3 La and 5 Cu, and corners with 7 La and 8 Cu (Cu–P–Cu 90 to 127°). Through its 3 P, Cu3 shares edges with 3 La and 1 Cu, and corners with 4 La and 11 Cu (Cu–P–Cu 66 to 127°).", "No lower state came from starting with parallel spins.", "It has no gap, as the valence and conduction bands overlap, by at least 0.19 eV.", "Its bands, in r²SCAN, touch or overlap only slightly, and that functional can close a real gap."]}, "run_times": {"relaxation_and_ground_state": ["The learned potential PET-MAD, first guess at the structure, which DFT may not use (12 atoms): 15 s on 4 vCPUs (AMD EPYC).", "r²SCAN single point, 2 runs (12 atoms): 17 s (48 k-points, spin-polarised) and 18 s (200 k-points, light settings) on 4 vCPUs (AMD EPYC).", "r²SCAN single point, 3 runs (12 atoms): from 10 s (200 k-points, spin-polarised, light settings) to 14 s (525 k-points) on 16 vCPUs (AMD EPYC), summing to 34 s.", "r²SCAN relaxation (12 atoms, 200 k-points, 8 steps): 22 s on 16 vCPUs (AMD EPYC).", "r²SCAN single point with band energies, 4 runs (12 atoms, 240 k-points): from 10 s (bands at 10 k-points) to 41 s (bands at 1,075 k-points) on 16 vCPUs (AMD EPYC), summing to 85 s.", "Together these used 41 vCPU-minutes."]}}